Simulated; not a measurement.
{"formula": "Li7SbO6", "space_group": "P1", "property": "refractive index and optical absorption", "method": {"name": "r²SCAN by independent particles, moved to HSE06's gap, without excitons, local fields, phonons or spin–orbit coupling", "program": "dft", "known_error": "In our tests on 54 crystals with direct gaps over 1.2 eV, it missed the refractive index measured below the gap by 3% on average, while Abbe numbers were about a quarter too high, and absorption near the edge was often only half the measured."}, "notes": ["If p, d or f levels of Sb form a band edge, spin–orbit coupling mixes them, which can brighten a weak or forbidden transition, though not one that parity forbids, and can shrink the spread between polarisations.", "The remaining notes are on the crystal's structure and ground state.", "The gap in r²SCAN is typically 20 to 30% too narrow, by our tests."], "structure": {"cell": {"a": 5.329, "b": 5.403, "c": 5.808, "alpha": 63.45, "beta": 64.32, "gamma": 60.93}, "sites": [["Li", "1a", 0, 0, 0], ["Li", "1a", 0.0194, 0.7528, 0.7516], ["Li", "1a", 0.1381, 0.4896, 0.44], ["Li", "1a", 0.3229, 0.3537, 1.0021], ["Li", "1a", 0.436, 0.0938, 0.7354], ["Li", "1a", 0.6253, 0.593, 0.0066], ["Li", "1a", 0.8728, 0.203, 0.373], ["Sb", "1a", 0.5274, 0.8403, 0.3881], ["O", "1a", 0.1539, 0.0702, 0.6148], ["O", "1a", 0.3074, 0.9528, 0.1261], ["O", "1a", 0.4126, 0.4863, 0.6127], ["O", "1a", 0.612, 0.2158, 0.1754], ["O", "1a", 0.7551, 0.7659, 0.6224], ["O", "1a", 0.9058, 0.6189, 0.1498]], "relaxed_in": "r²SCAN", "starting_structure": "a calculated one from the Alexandria database"}, "values": {"refractive_index_at_long_wavelengths": 1.71, "electronic_permittivity": 2.91, "refractive_index_at_589_nm": 1.73, "refractive_index_at_589_nm_by_polarisation": {"at 55° from c": 1.72, "at 16° from b": 1.73, "at 55° from a": 1.73}, "birefringence_at_long_wavelengths": 0.012, "birefringence_at_589_nm": 0.013, "abbe_number": 52, "onset_of_direct_absorption_at_1_per_μm_eV": 5.83, "onset_above_band_gap_eV": 0.2, "onset_of_direct_absorption_at_10_per_μm_eV": 6.32, "direct_absorption_at_589_nm_per_μm": 0, "efficiency_of_an_ideal_solar_cell_0.5_μm_thick_by_direct_absorption_percent": 0.0}, "ground_state": {"method": "r²SCAN", "program": "dft", "energy_above_hull_meV_per_atom": 6, "magnetic_order": "none"}, "notes_on_the_results": {"notes": ["Every transition is moved up by 1.10 eV, which makes the least direct gap 5.67 eV, as in HSE06. The band gap in HSE06 is 5.63 eV, and without phonons nothing is absorbed between the two.", "The transition across r²SCAN's least direct gap, at Γ, is weak: its Kane energy 2|p|²/m is 0.35 eV, as a mean over polarisations. The first transition at that point whose mean Kane energy is 1 eV or more lies 0.27 eV higher.", "Some polarisation reaches 1 per μm at 5.70 eV, and at 5.93 eV all of them do, a spread of 0.23 eV. The first polarisation lies at 27° from c and the last at 24° from a, 83° apart.", "Up to 13 eV, the mean ε₂, smoothed by 0.1 eV, has peaks of 1.5 at 7.6 eV and 5.4 at 10.6 eV.", "The onsets share the error of HSE06's gap. In our tests on crystals other than halides to which it gave 4 to 6 eV, HSE06 missed 14 measured band gaps by 0.4 eV on average, nearly always too narrow, and 28 edges of absorption by as much, either way."]}, "run_times": {"this_property": ["HSE06 single point with band energies (14 atoms, 60 k-points, bands at 8 k-points): 16 s on 16 vCPUs (Intel Xeon).", "r²SCAN single point with independent-particle optics (14 atoms, 150 k-points, 69 bands, k·p interpolation between the k-points): 65 s on 4 vCPUs (Intel Xeon).", "r²SCAN single point with independent-particle optics (14 atoms, 150 k-points, 1 k-point for the optics, 23 empty bands): 30 s on 4 vCPUs (Intel Xeon).", "Together these used 11 vCPU-minutes."]}}